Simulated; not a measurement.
{"series": "Responses to fields and strains: HfO2 with 2 uncompensated anion vacancies, in a cell of 32 formula units, as a (111) film", "what_changes": "the strain", "about": "These values are gathered from the members' own records, and the series may have further members that aren't given here. A pair of members is compared in the methods that have both. The methods disagree on it if two put it in opposite orders, each by more than any stated margin, and it's otherwise too close to tell if one is within that margin. Signs are counted likewise. A percentage is null where the mean size is within the margin. Agreement between methods doesn't show that they're right.", "quantities": [{"quantity": "the polar phase's static permittivity normal to the film", "methods_and_checks": ["DFT, for one domain at 0 K, from structures that the learned potential PET-MAD proposed. Each functional has its own relaxations. Against measurements, the static permittivity of stress-free cells in r²SCAN+rVV10 had errors of −31 to +145% (8 values) in HfO2 and its alloys and −11 to +27% (6 values) in ZrO2 and its alloys."], "members": [{"member": "-2%", "r²SCAN+rVV10": 21.4, "r²SCAN": 22.0, "PBEsol": 22.8, "LDA": 21.6}, {"member": "0%", "r²SCAN+rVV10": 21.1, "r²SCAN": 21.8, "PBEsol": 22.5, "LDA": 21.4}, {"member": "2%", "r²SCAN+rVV10": 21.6, "r²SCAN": 22.3, "PBEsol": 22.9, "LDA": 21.8}], "agreement": {"margin": 0.2, "all methods": {"on_each_member's_sign": {"agree": 3, "disagree": 0}, "on_each_pair's_order": {"agree": 1, "disagree": 0, "too_close_to_tell": 2}}, "r²SCAN against r²SCAN+rVV10": {"on_each_member's_sign": {"agree": 3, "disagree": 0}, "on_each_pair's_order": {"agree": 1, "disagree": 0, "too_close_to_tell": 2}, "mean_difference": 0.667, "mean_absolute_difference_as_percent_of_the_mean_size": 3.1, "mean_absolute_difference_in_changes_between_members_as_percent_of_their_mean_size": 20.0}, "PBEsol against r²SCAN+rVV10": {"on_each_member's_sign": {"agree": 3, "disagree": 0}, "on_each_pair's_order": {"agree": 2, "disagree": 0, "too_close_to_tell": 1}, "mean_difference": 1.37, "mean_absolute_difference_as_percent_of_the_mean_size": 6.4, "mean_absolute_difference_in_changes_between_members_as_percent_of_their_mean_size": 20.0}, "LDA against r²SCAN+rVV10": {"on_each_member's_sign": {"agree": 3, "disagree": 0}, "on_each_pair's_order": {"agree": 1, "disagree": 0, "too_close_to_tell": 2}, "mean_difference": 0.233, "mean_absolute_difference_as_percent_of_the_mean_size": 1.1, "mean_absolute_difference_in_changes_between_members_as_percent_of_their_mean_size": 20.0}}}, {"quantity": "the polar phase's e33, in C/m²", "methods_and_checks": ["DFT, for one domain at 0 K, from structures that the learned potential PET-MAD proposed. Each functional has its own relaxations. Signs are for an axis along the polarisation, as counted from the fluorite structure. This quantity wasn't checked against measurements in HfO2 or ZrO2."], "members": [{"member": "-2%", "r²SCAN+rVV10": -2.08, "r²SCAN": -1.84, "PBEsol": -2.0, "LDA": -2.26}, {"member": "0%", "r²SCAN+rVV10": -1.65, "r²SCAN": -1.49, "PBEsol": -1.59, "LDA": -1.76}, {"member": "2%", "r²SCAN+rVV10": -1.6, "r²SCAN": -1.58, "PBEsol": -1.54, "LDA": -1.6}], "agreement": {"margin": 0.015, "all methods": {"on_each_member's_sign": {"agree": 3, "disagree": 0}, "on_each_pair's_order": {"agree": 2, "disagree": 1}}, "r²SCAN against r²SCAN+rVV10": {"on_each_member's_sign": {"agree": 3, "disagree": 0}, "on_each_pair's_order": {"agree": 2, "disagree": 1}, "mean_difference": 0.14, "mean_absolute_difference_as_percent_of_the_mean_size": 7.9, "mean_absolute_difference_in_changes_between_members_as_percent_of_their_mean_size": 45.8}, "PBEsol against r²SCAN+rVV10": {"on_each_member's_sign": {"agree": 3, "disagree": 0}, "on_each_pair's_order": {"agree": 3, "disagree": 0}, "mean_difference": 0.0667, "mean_absolute_difference_as_percent_of_the_mean_size": 3.8, "mean_absolute_difference_in_changes_between_members_as_percent_of_their_mean_size": 4.2}, "LDA against r²SCAN+rVV10": {"on_each_member's_sign": {"agree": 3, "disagree": 0}, "on_each_pair's_order": {"agree": 3, "disagree": 0}, "mean_difference": -0.0967, "mean_absolute_difference_as_percent_of_the_mean_size": 5.4, "mean_absolute_difference_in_changes_between_members_as_percent_of_their_mean_size": 37.5}}}, {"quantity": "the polar phase's d33 with its plane clamped, in pm/V", "methods_and_checks": ["DFT, for one domain at 0 K, from structures that the learned potential PET-MAD proposed. Each functional has its own relaxations. Signs are for an axis along the polarisation, as counted from the fluorite structure. This quantity wasn't checked against measurements in HfO2 or ZrO2."], "members": [{"member": "-2%", "r²SCAN+rVV10": -2.41, "r²SCAN": -2.5, "PBEsol": -2.42, "LDA": -2.23}, {"member": "0%", "r²SCAN+rVV10": -1.68, "r²SCAN": -1.77, "PBEsol": -1.64, "LDA": -1.45}, {"member": "2%", "r²SCAN+rVV10": -0.86, "r²SCAN": -0.98, "PBEsol": -0.75, "LDA": -0.54}], "agreement": {"margin": 0.05, "all methods": {"on_each_member's_sign": {"agree": 3, "disagree": 0}, "on_each_pair's_order": {"agree": 3, "disagree": 0}}, "r²SCAN against r²SCAN+rVV10": {"on_each_member's_sign": {"agree": 3, "disagree": 0}, "on_each_pair's_order": {"agree": 3, "disagree": 0}, "mean_difference": -0.1, "mean_absolute_difference_as_percent_of_the_mean_size": 6.1, "mean_absolute_difference_in_changes_between_members_as_percent_of_their_mean_size": 1.9}, "PBEsol against r²SCAN+rVV10": {"on_each_member's_sign": {"agree": 3, "disagree": 0}, "on_each_pair's_order": {"agree": 3, "disagree": 0}, "mean_difference": 0.0467, "mean_absolute_difference_as_percent_of_the_mean_size": 3.2, "mean_absolute_difference_in_changes_between_members_as_percent_of_their_mean_size": 7.7}, "LDA against r²SCAN+rVV10": {"on_each_member's_sign": {"agree": 3, "disagree": 0}, "on_each_pair's_order": {"agree": 3, "disagree": 0}, "mean_difference": 0.243, "mean_absolute_difference_as_percent_of_the_mean_size": 14.7, "mean_absolute_difference_in_changes_between_members_as_percent_of_their_mean_size": 9.0}}}, {"quantity": "the tetragonal phase's static permittivity normal to the film, with its fourfold axis at about 55° to the film's normal", "methods_and_checks": ["DFT, for one domain at 0 K, from structures that the learned potential PET-MAD proposed. Each functional has its own relaxations. Against measurements, the static permittivity of stress-free cells in r²SCAN+rVV10 had errors of −31 to +145% (8 values) in HfO2 and its alloys and −11 to +27% (6 values) in ZrO2 and its alloys."], "members": [{"member": "-2%", "note": "In every method the tetragonal cell has distorted with the cell's own period, and only 0% of the Hf and Zr that could have eight bonds keep them. That can halve its permittivity.", "r²SCAN+rVV10": 18.5, "r²SCAN": 18.4, "PBEsol": 18.9, "LDA": 19.2}, {"member": "0%", "note": "In r²SCAN the tetragonal cell has distorted with the cell's own period, and only 42% of the Hf and Zr that could have eight bonds keep them. That can halve its permittivity. The other methods are in a less distorted form.", "r²SCAN+rVV10": 51.7, "r²SCAN": 31.5, "PBEsol": 48.5, "LDA": 70.2}, {"member": "2%", "note": "In every method the tetragonal cell has distorted with the cell's own period, and only 21 to 38% of the Hf and Zr that could have eight bonds keep them. That can halve its permittivity.", "r²SCAN+rVV10": 30.3, "r²SCAN": 29.2, "PBEsol": 32.1, "LDA": 28.8}], "agreement": {"margin": 0.3, "all methods": {"on_each_member's_sign": {"agree": 3, "disagree": 0}, "on_each_pair's_order": {"agree": 3, "disagree": 0}}, "r²SCAN against r²SCAN+rVV10": {"on_each_member's_sign": {"agree": 3, "disagree": 0}, "on_each_pair's_order": {"agree": 3, "disagree": 0}, "mean_difference": -7.13, "mean_absolute_difference_as_percent_of_the_mean_size": 21.3, "mean_absolute_difference_in_changes_between_members_as_percent_of_their_mean_size": 60.5}, "PBEsol against r²SCAN+rVV10": {"on_each_member's_sign": {"agree": 3, "disagree": 0}, "on_each_pair's_order": {"agree": 3, "disagree": 0}, "mean_difference": -0.333, "mean_absolute_difference_as_percent_of_the_mean_size": 5.4, "mean_absolute_difference_in_changes_between_members_as_percent_of_their_mean_size": 15.1}, "LDA against r²SCAN+rVV10": {"on_each_member's_sign": {"agree": 3, "disagree": 0}, "on_each_pair's_order": {"agree": 3, "disagree": 0}, "mean_difference": 5.9, "mean_absolute_difference_as_percent_of_the_mean_size": 20.6, "mean_absolute_difference_in_changes_between_members_as_percent_of_their_mean_size": 60.2}}}, {"quantity": "the monoclinic phase's static permittivity normal to the film, with its long axis (when stress-free) at about 55° to the film's normal, its twofold axis at about 55° to the film's normal and the normal within its acute angle", "methods_and_checks": ["DFT, for one domain at 0 K, from structures that the learned potential PET-MAD proposed. Each functional has its own relaxations. Against measurements, the static permittivity of stress-free cells in r²SCAN+rVV10 had errors of −31 to +145% (8 values) in HfO2 and its alloys and −11 to +27% (6 values) in ZrO2 and its alloys."], "members": [{"member": "-2%", "note": "In every method the monoclinic cell lies 30 to 34% of the way from the pure phase to the tetragonal phase, so its permittivity can be far from an undistorted one's.", "r²SCAN+rVV10": 19.1, "r²SCAN": 19.3, "PBEsol": 20.0, "LDA": 19.5}, {"member": "0%", "note": "In every method the monoclinic cell lies 25 to 29% of the way from the pure phase to the tetragonal phase, so its permittivity can be far from an undistorted one's.", "r²SCAN+rVV10": 19.9, "r²SCAN": 20.4, "PBEsol": 20.8, "LDA": 19.8}], "agreement": {"margin": 0.2, "all methods": {"on_each_member's_sign": {"agree": 2, "disagree": 0}, "on_each_pair's_order": {"agree": 1, "disagree": 0}}, "r²SCAN against r²SCAN+rVV10": {"on_each_member's_sign": {"agree": 2, "disagree": 0}, "on_each_pair's_order": {"agree": 1, "disagree": 0}, "mean_difference": 0.35, "mean_absolute_difference_as_percent_of_the_mean_size": 1.8, "mean_absolute_difference_in_changes_between_members_as_percent_of_their_mean_size": 37.5}, "PBEsol against r²SCAN+rVV10": {"on_each_member's_sign": {"agree": 2, "disagree": 0}, "on_each_pair's_order": {"agree": 1, "disagree": 0}, "mean_difference": 0.9, "mean_absolute_difference_as_percent_of_the_mean_size": 4.6, "mean_absolute_difference_in_changes_between_members_as_percent_of_their_mean_size": 0.0}, "LDA against r²SCAN+rVV10": {"on_each_member's_sign": {"agree": 2, "disagree": 0}, "on_each_pair's_order": {"agree": 1, "disagree": 0}, "mean_difference": 0.15, "mean_absolute_difference_as_percent_of_the_mean_size": 1.3, "mean_absolute_difference_in_changes_between_members_as_percent_of_their_mean_size": 62.5}}}]}